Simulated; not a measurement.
{"formula": "KAlSn2F8", "space_group": "P-1", "property": "band gap", "method": {"name": "HSE06, without phonons or spin–orbit coupling, but for the values that name the coupling", "program": "dft"}, "notes": ["HSE06's band edges were sought on its k-mesh, at points where the ground state's bands lie at or near their edges, and where its own levels pointed to a narrower gap. So a place that symmetry doesn't fix is usually taken from those bands, and is only rough.", "The change that spin–orbit coupling makes to the gap is from HSE06 made self-consistent with it.", "Coordinates of k are in the reciprocal axes of the conventional cell."], "values": {"band_gap_eV": 5.01, "gap_type": "indirect", "valence_top_at": "near k = (−0.18, 0.2, 0.17)", "conduction_bottom_at": "near k = (−0.39, 0.14, 0.54)", "least_direct_gap_eV": 5.2, "least_direct_gap_at": "zone-boundary point k = (0, 0.5, 0)", "band_gap_with_spin_orbit_eV": 4.98, "least_direct_gap_with_spin_orbit_eV": 5.18}, "structure": {"cell": {"a": 5.023, "b": 7.263, "c": 6.052, "alpha": 71.09, "beta": 97.53, "gamma": 75.53}, "sites": [["K", "1d", 0.5, 0, 0], ["Al", "1b", 0, 0, 0.5], ["Sn", "2i", 0.2367, 0.401, 0.2848], ["F", "2i", -0.0399, 0.8133, 0.3774], ["F", "2i", 0.1165, 0.1428, 0.2412], ["F", "2i", 0.3621, 0.8505, 0.6567], ["F", "2i", 0.2296, 0.4472, -0.0817]], "relaxed_in": "r²SCAN", "starting_structure": "a calculated one from the Alexandria database"}, "ground_state": {"method": "r²SCAN", "program": "dft", "energy_above_hull_meV_per_atom": 18, "band_gap_eV": 4.32, "band_gap_with_spin_orbit_eV": 4.29, "magnetic_order": "none"}, "notes_on_the_results": {"on_the_method": {"known_error": "In our tests on ten ionic halides to which it gave 4 to 6 eV, HSE06 was 1.1 to 2.6 eV narrower than the measured band gap."}}, "run_times": {"this_property": ["HSE06 single point with band energies, 2 runs (12 atoms, 36 k-points): 12 s (bands at 3 k-points) and 19 s (bands at 8 k-points) on 16 vCPUs (Intel Xeon).", "HSE06+SOC single point with band energies (12 atoms, 36 k-points, bands at 3 k-points): 4.5 min on 16 vCPUs (Intel Xeon).", "Together these used 81 vCPU-minutes."]}}